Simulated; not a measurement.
{"formula": "BaSrAgBi", "space_group": "F-43m", "property": "piezoelectric response", "method": {"name": "r²SCAN+rVV10, from the Berry phases and stresses of strained cells, the Born charges and the vibrations at Γ, at 0 K, with the response to a field in r²SCAN", "program": "dft", "known_error": "In our tests of r²SCAN on three crystals like wurtzite, d₃₃ was 2 to 20% from the measured one, and a soft crystal's coefficients, or those whose electrons' and atoms' parts largely cancel, can be much further off."}, "notes": ["The coefficients are the independent ones of one domain, in Voigt's notation, with x along a and y in the plane of a and b. e is for a held strain, and d for a free crystal. Both change sign in the inverted crystal.", "The values leave out spin–orbit coupling."], "caution": "Some of these results are doubtful; see the notes after them.", "values": {"largest_longitudinal_e_C_per_m2": 0.05, "largest_longitudinal_d_pC_per_N": 1.6, "largest_shear_d_pC_per_N": 2.7, "size_of_hydrostatic_d_pC_per_N": 0.0, "largest_longitudinal_g_mV_m_per_N": 4.1, "largest_thickness_coupling_k2_percent": 0.0, "largest_shear_thickness_coupling_k2_percent": 0.0, "largest_clamped_film_e31f_C_per_m2": 0.06, "largest_harvesting_figure_GPa": 0.01, "e_C_per_m2": {"e14": 0.05}, "d_pC_per_N": {"d14": 2.7}, "elastic_constants_GPa": {"C11": 65.2, "C12": 17.6, "C44": 17.5}}, "structure": {"cell": {"a": 8.171}, "sites": [["Ba", "4a", 0, 0, 0], ["Sr", "4b", 0.5, 0.5, 0.5], ["Ag", "4c", 0.25, 0.25, 0.25], ["Bi", "4d", 0.75, 0.75, 0.75]], "relaxed_in": "r²SCAN+rVV10", "starting_structure": "a calculated one from the Alexandria database"}, "ground_state": {"method": "r²SCAN+rVV10", "program": "dft", "energy_above_hull_meV_per_atom": 77, "magnetic_order": "none"}, "notes_on_the_results": {"notes": ["The longitudinal e is largest in size along [111], at +0.05 C/m². Of that, +0.18 comes from the electrons with the atoms held, and −0.13 from the atoms' shifts, to which the vibration at 90 cm⁻¹ (41% Bi, 38% Ba and 18% Sr, by kinetic energy) gives −0.17.", "A plate's most nearly longitudinal thickness vibration has a coupling k² of under 0.1%, however the plate is cut. A shear thickness vibration's k² is under 0.1% in any cut.", "In a film that its substrate holds in the plane, the transverse coefficient e₃₁,f, which is the charge on its faces for a stretch in the plane, is up to 0.06 C/m² in size, with the film's normal along (x, y, z) = (0.40, 0.40, 0.82). With that normal, e₃₁,f is −0.06 C/m² for a stretch along (x, y, z) = (0.71, −0.71, 0.00), against −0.01 for one across that. Of the −0.06, −0.19 comes from the electrons with the atoms held, and +0.13 from the atoms' shifts, to which the vibration at 90 cm⁻¹ (41% Bi, 38% Ba and 18% Sr, by kinetic energy) gives +0.17. The harvesting figure e₃₁,f²/ε is under 0.1 GPa.", "In size, the largest longitudinal d is 1.6 pC/N, along [111]. The largest voltage coefficient g of a plate with electrodes on its faces, which is d over the free crystal's permittivity, both along its normal, is 4.1 mV m/N, along [111]. The largest shear coefficient of any cut is 2.7 pC/N in size, with the field along [001], and the shear in the plane normal to the field. The crystal isn't polar, so an equal pressure on all sides gives no polarisation.", "No total e here reaches 0.1 C/m², and two programs' values can differ by 0.02 C/m², so e and the figures that follow from it are rough.", "A run warned that its k-mesh is coarse for the Berry phase, since the states at two neighbouring points overlap by only 0.71. So e and the figures that follow from it may be off, by an amount that we haven't tested.", "The remaining notes are on the crystal's structure and ground state.", "In r²SCAN+rVV10, a gap as narrow as this crystal's is often half the real one, or less."]}, "run_times": {"this_property": ["r²SCAN+rVV10 finite-difference Γ-point phonons with their ground state (4 atoms, 7×7×7 k-mesh): 21 s on 16 vCPUs (Intel Xeon).", "r²SCAN DFPT permittivity and Born charges with their ground state (4 atoms, 7×7×7 k-mesh, 11×11×11 k-mesh for the density and further k-points of its own for the field's response): 2.7 min on 4 vCPUs (AMD EPYC).", "r²SCAN+rVV10 single point with Berry-phase polarisation, 3 runs (4 atoms, 8×8×8 k-mesh): 13 to 34 s each on 4 vCPUs, summing to 61 s.", "Together these used 20 vCPU-minutes."]}}